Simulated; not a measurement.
{"material": "A free film of polar orthorhombic (Pca2₁) ZrO2 with (101) faces, 8 layers of cations thick, at its crystal's own lattice, with 2 × (H2O taken up) on each face of the cell", "series": ["A free film of polar orthorhombic (Pca2₁) ZrO2 with (101) faces, 8 layers of cations thick, at its crystal's own lattice, with both faces ended alike. What changes is the ending.", "A free film of a compound in the phase polar orthorhombic (Pca2₁) with (101) faces, 8 layers of cations thick, at its crystal's own lattice, with 2 × (H2O taken up) on each face of the cell. What changes is the compound.", "A free film of ZrO2 with faces that come from the fluorite cube's {110}, 8 layers of cations thick, at its crystal's own lattice, with 2 × (H2O taken up) on each face of the cell. What changes is the phase and its face.", "A free film of polar orthorhombic (Pca2₁) ZrO2 with (101) faces, 8 layers of cations thick, at its crystal's own lattice, with n × (H2O taken up) on each face of the cell. What changes is the number n.", "A free film of polar orthorhombic (Pca2₁) ZrO2 with (101) faces, 8 layers of cations thick, at its crystal's own lattice, with 2 × (H2O taken up) on each face of the cell. What changes is what cancels the polarisation's bound charge."], "method": "Plane-wave PAW DFT in VASP 6.6.1, with static nuclei and a 600 eV cutoff, on a neutral periodic film of Zr16O36H8 with 14 Å of vacuum and a dipole correction. It was cut from the crystal's r²SCAN+rVV10 structure (indexed on a cell of 5.273, 5.062 and 5.085 Å at 90.0°, 90.0° and 90.0°), with a face of 5.062 × 7.325 Å at 90.0°. Energies are on a 2×1 k-mesh that is shifted off Γ. Levels are on a 2×2 one with Γ, which can miss a band's edge, and so are HSE06's energies, as differences from r²SCAN+rVV10's. One-shot HSE06 is HSE06's energy and levels on r²SCAN+rVV10's orbitals, without self-consistency. There is no vibrational energy, substrate or electrode. The learned potential PET-MAD, with an electrostatic term of ours, relaxed 1480 arrangements of a face on 2 cuts of the crystal, with the inside held, and then 97 whole films. It also relaxed 7 starts made from the forms that like films take at another thickness or strain, in a smaller cell or in a like compound. With steps from PET-MAD, r²SCAN+rVV10 relaxed 6 structures, and this is the lowest that keeps the phase. The others ended +0.01, +0.12, -0.28, -0.79 and -1.58 eV from it. One that only DFT keeps may have little or no barrier against leaving its phase. No larger cell was searched, and no other phase unless this film or a like one fell into it. Every atom was free, with no symmetry. The other functionals' values are single points on that structure and on its crystal's. By our own marks, a film keeps its phase if at most a twentieth of its middle layers' bonds break, as few are new, and as vectors they lie within 0.35 Å of the crystal's on average. A bond that moves by over 1.2 Å counts as broken.", "known_errors": ["r²SCAN+rVV10's adsorption energies of water, with no vibrations, against 10 heats measured on oxides' powders: 39% off on average (our mark is 25%), and 10 are too large in size; the changes between them are 59% off (mark 50%), and 26 of 33 go the right way. This missed our marks.", "r²SCAN+rVV10's adsorption energies of water and ammonia, with no vibrations, against 6 from thermal desorption off single faces of TiO2 and MgO: 24% off on average (our mark is 25%), and 5 are too large in size; the changes between them are 40% off (mark 50%), and 6 of 6 go the right way. This met our marks.", "r²SCAN+rVV10's surface energies with water, against 7 measured on powders: 62% off on average (our mark is 25%), and 0 are too large in size; the changes between them are 92% off (mark 50%), and 13 of 17 go the right way. This missed our marks.", "The crystals' ionisation energies in HSE06, one-shot or self-consistent, against 9 from photoemission on oxides and GaN: 7% off on average (our mark is 10%), and 3 are too large in size; the changes between them are 71% off (mark 50%), and 24 of 27 go the right way. This missed our marks.", "A search with twice the effort, from another seed, found a lower form, by over 0.02 J/m², in 3 of 34 films with an ending or moved ions that keep their phase. The largest gain was 0.09 J/m², or 8% of their mean surface energy.", "The records give the forms so found, but a film with no such start may have missed as much.", "With hydrogen on the faces, the levels depend on which of several nearly tied arrangements is lowest. In 33 of our first 94 watered films with several forms, those within 0.1 eV of each other differed by over 0.5 eV in the vacuum's step, and by up to 1.9 eV, or 30% of an ionisation energy.", "In PBEsol, Quantum ESPRESSO's energies for each area differ from VASP's by 1.1% on average, in 82 of our bare films.", "On average over the 319 of our bare ZrO2 films that had both, one-shot HSE06 differs from self-consistent HSE06 by 0.2% in the energy for each area, +0.05 eV (+0.6%) in the ionisation energy and +0.12 eV (+2.4%) in the gap."], "doubts": ["Some of these results are doubtful; see the notes after them."], "thickness_at_the_crystal's_density_nm": 1.46, "r²SCAN+rVV10_phase": "Of the 73 bonds that its middle has as cut, it has broken 1, and it has made 0 new. As vectors they lie 0.22 Å from the crystal's. The coordination there is 6.4. So it keeps its phase. It is only metastable, as another film that was found lies 1.58 eV a cell (99 meV per cation) lower in r²SCAN+rVV10, at the same lattice. Of the 81 bonds that that one's middle has as cut, it has broken 14, and it has made 9 new. As vectors they lie 0.70 Å from the crystal's. The coordination there is 6.7. So it has left its phase, as it was cut. Of the compound's crystals that we calculated, each turned and strained to fit, the nearest to its middle is polar orthorhombic (Pca2₁), with the atoms a root-mean-square 0.06 Å off, and the next is non-polar orthorhombic (Pbcn), at 0.34 Å. So it may be the same phase turned or shifted.", "energies": {"about": "The film's energy over that of its crystal and the gases, for the area of its two faces, so it's their mean. The cell takes up 4 H2O, as free molecules at 0 K.", "excess_energy_J_per_m2": {"r²SCAN+rVV10": 0.556, "r²SCAN": 0.409, "PBEsol": 0.41, "LDA": 0.361, "one-shot HSE06": 0.394, "spread_as_percent_of_the_main_value": 35}, "the_compound's_usual_phase": "monoclinic (P2₁/c)", "the_film's_energy_over_that_phase's_crystal_and_the_gases_meV_per_cation": {"r²SCAN+rVV10": 195.6, "r²SCAN": 168.3, "PBEsol": 170.9, "LDA": 144.6, "one-shot HSE06": 176.4}, "its_own_crystal's_part_of_that_meV_per_cation": {"r²SCAN+rVV10": 34.8, "r²SCAN": 50.0, "PBEsol": 52.3, "LDA": 40.1, "one-shot HSE06": 62.4}, "coverage": "5.39 × (H2O taken up) per nm²", "energy_of_the_change_from_the_bare_film_eV": {"for": "each (H2O taken up)", "r²SCAN+rVV10": -1.837, "r²SCAN": -1.727, "PBEsol": -1.59, "LDA": -1.923, "one-shot HSE06": -1.604, "methods_agree_on_the_sign": "yes"}}, "r²SCAN+rVV10_stress": {"about": "The film's stress beyond its crystal's, as the mean of its two faces. It's positive where a face would shrink, and x is along the cell's first axis.", "excess_stress_N_per_m": {"xx": -1.37, "yy": -0.06, "xy": 0.14}}, "r²SCAN+rVV10_polarisation": {"the_crystal's_bound_charge_by_formal_charges": "0.91 e on each face of the cell (39 μC/cm²), positive on the bottom", "cations'_mean_shift_against_the_anions_along_x_y_and_the_normal_A": {"in_the_crystal": [0.0, -0.201, -0.208], "in_the_film's_middle": [0.008, -0.132, -0.064]}, "about_that_shift": "The film's is the crystal's, plus the mean change in each middle cation's offset from the centre of the 8 anions that are its nearest in the unstrained crystal.", "that_shift_in_the_middle_along_the_crystal's_as_percent_of_it": 48}, "levels_eV": {"the_top's_vacuum_over_the_bottom's": {"r²SCAN+rVV10": 2.46, "r²SCAN": 2.45, "PBEsol": 2.28, "LDA": 2.33}, "about_the_edges": "Against the vacuum beside each face. The film's own edges are its last filled and first empty levels, wherever in the film they lie. The crystal's edges are those of the bulk, placed by the mean potential at the middle layers' cations, so they leave out surface states and confinement.", "the_film's_own_edges": {"r²SCAN+rVV10": {"top": {"ionisation_energy": 7.24, "electron_affinity": 4.17}, "bottom": {"ionisation_energy": 4.79, "electron_affinity": 1.71}, "gap": 3.08}, "one-shot HSE06": {"top": {"ionisation_energy": 8.03, "electron_affinity": 3.7}, "bottom": {"ionisation_energy": 5.58, "electron_affinity": 1.25}, "gap": 4.33}}, "the_crystal's_edges": {"r²SCAN+rVV10": {"top": {"ionisation_energy": 7.83, "electron_affinity": 3.45}, "bottom": {"ionisation_energy": 5.38, "electron_affinity": 1.0}, "gap": 4.38}, "one-shot HSE06": {"top": {"ionisation_energy": 8.58, "electron_affinity": 2.98}, "bottom": {"ionisation_energy": 6.13, "electron_affinity": 0.52}, "gap": 5.6}}, "change_in_the_crystal's_ionisation_energy_from_the_bare_film_as_the_faces'_mean": {"r²SCAN+rVV10": -0.18, "one-shot HSE06": -0.18, "methods_agree_on_the_sign": "yes"}}, "r²SCAN+rVV10_structure": {"about": "Coordinations are Hoppe's effective ones, with their weighted bond lengths. An anion's charge is Bader's, with its hydrogens'. A face's anions are those down to 1.2 Å under its outer layer of cations.", "space_group_within_0.05_A": "P1", "its_cut_leaves_two_like_faces": false, "the_crystal": {"coordination": 6.8, "bond_A": 2.148, "bader_charge_e": 2.68, "anions": ["4 O on 3 cations at 2.12 Å, -1.33 e", "4 O on 4 cations at 2.19 Å, -1.35 e"]}, "layers_of_cations_from_the_top": {"coordination": [5.6, 6.5, 6.4, 6.3, 6.5, 6.3, 6.3, 5.6], "bond_A": [2.092, 2.138, 2.137, 2.13, 2.135, 2.131, 2.128, 2.09], "bader_charge_e": [2.67, 2.69, 2.69, 2.68, 2.68, 2.68, 2.68, 2.67]}, "each_face's_anions_and_any_foreign_ones_inside": {"top": ["1 O on 2 cations at 1.96 Å, -1.23 e", "1 O on 3 cations at 2.09 Å, -1.33 e", "1 O on 4 cations at 2.22 Å, -1.36 e", "1 OH on 1 cation at 2.03 Å, -0.67 e", "3 OH on 2 cations at 2.18 Å, -0.69 e"], "bottom": ["1 O on 2 cations at 1.99 Å, -1.27 e", "1 O on 3 cations at 2.14 Å, -1.33 e", "1 O on 4 cations at 2.18 Å, -1.36 e", "1 OH on 1 cation at 2.03 Å, -0.70 e", "2 OH on 2 cations at 2.21 Å, -0.71 e", "1 OH on 3 cations at 2.32 Å, -0.69 e"]}, "cell_A": [[5.062, 0.0, 0.0], [0.0, 7.325, 0.0], [0.0, 0.0, 32.4]], "fractional_positions": {"H": "0.9453 0.6455 0.7839; 0.5252 0.8013 0.7552; 0.3085 0.1432 0.7424; 0.0296 0.8963 0.7327; 0.3575 0.5443 0.3091; 0.7714 0.2071 0.2619; 0.7433 0.8484 0.2590; 0.1261 0.1988 0.2161", "O": "0.1144 0.6743 0.7720; 0.4534 0.2286 0.7423; 0.9543 0.3193 0.7382; 0.5603 0.7035 0.7361; 0.9489 0.9464 0.7079; 0.5431 0.4628 0.6805; 0.0617 0.5790 0.6793; 0.5111 0.9942 0.6727; 0.0439 0.2212 0.6474; 0.4627 0.7201 0.6246; 0.9448 0.8293 0.6214; 0.4971 0.2564 0.6145; 0.9439 0.4809 0.5865; 0.5179 0.9793 0.5684; 0.0399 0.0880 0.5633; 0.4736 0.5184 0.5601; 0.0410 0.7426 0.5283; 0.4671 0.2396 0.5109; 0.9451 0.3504 0.5048; 0.5175 0.7767 0.5034; 0.9422 0.0046 0.4712; 0.5178 0.5023 0.4547; 0.0419 0.6095 0.4473; 0.4638 0.0310 0.4466; 0.0225 0.2604 0.4099; 0.4753 0.7539 0.3957; 0.5172 0.2934 0.3932; 0.9468 0.8779 0.3902; 0.9496 0.5295 0.3564; 0.5491 0.0205 0.3434; 0.4806 0.5314 0.3317; 0.1083 0.1767 0.3315; 0.0792 0.8210 0.3049; 0.6250 0.2396 0.2803; 0.5872 0.8218 0.2750; 0.0852 0.1164 0.2382", "Zr": "0.2574 0.4860 0.7318; 0.7533 0.2124 0.6933; 0.7214 0.7407 0.6765; 0.2537 0.4717 0.6273; 0.2690 0.0054 0.6229; 0.7363 0.7371 0.5708; 0.7249 0.2612 0.5633; 0.2501 0.9930 0.5139; 0.2615 0.5230 0.5067; 0.7314 0.2514 0.4561; 0.7254 0.7816 0.4489; 0.2561 0.5136 0.3991; 0.2668 0.0380 0.3920; 0.7537 0.2915 0.3423; 0.7547 0.7679 0.3389; 0.2982 0.0273 0.2873"}}, "notes_on_the_results": {"doubts": ["By formal charges, the crystal's polarisation and any moved ions leave over 11 μC/cm² on each face. So its energy and stress include those of the field and the changed polarisation throughout it, and aren't its faces' own.", "Any faces with which it leaves its phase are passed over, so its faces needn't be those that it has at other thicknesses.", "It lies on another cut of the crystal than the one that breaks the fewest bonds, on which it ended higher or left its phase. Its cut leaves part of a rumpled layer on each face, so each of its layers here joins parts of two. Like films may lie on either cut, and a difference between them can be mainly due to that.", "The bare film that its change counts from lies on another cut of the crystal, so that change includes rearranging the film from one cut to the other.", "The bare film that its change counts from is only metastable, 0.24 J/m² over one that has left the phase, in r²SCAN+rVV10.", "No barrier towards the lower film was calculated, so this one may only rest on a shoulder on the way there."]}, "run_times": ["a crystal's r²SCAN+rVV10 relaxation in VASP, with steps from PET-MAD, 10 runs (12 to 24 atoms): 274 to 1,537 s each on 16 vCPUs (AMD EPYC, Intel Xeon).", "a search of the faces with the learned potential PET-MAD, 6 runs (48 to 60 atoms): 233 to 892 s each on 16 vCPUs (AMD EPYC, Intel Xeon).", "a film's r²SCAN+rVV10 relaxation in VASP, with steps from PET-MAD, 17 runs (48 to 60 atoms): 327 to 2,886 s each on 16 vCPUs (AMD EPYC, Intel Xeon).", "relaxations with the learned potential PET-MAD, 8 runs (48 to 60 atoms): 41 to 199 s each on 8 vCPUs (AMD EPYC, Intel Xeon).", "a film's single points in VASP, in r²SCAN+rVV10, r²SCAN, PBEsol and the LDA, with Bader's charges by critic2, 2 runs (48 to 60 atoms): 652 to 730 s each on 16 vCPUs (AMD EPYC, Intel Xeon).", "a film's one-shot HSE06 single point in VASP, after one in r²SCAN+rVV10, 2 runs (48 to 60 atoms): 873 to 880 s each on 16 vCPUs (AMD EPYC, Intel Xeon).", "a crystal's single points in VASP, in r²SCAN+rVV10, r²SCAN, PBEsol and the LDA, with Bader's charges by critic2 (12 atoms): 180 s on 8 vCPUs (AMD EPYC).", "a crystal's one-shot HSE06 single point in VASP, after one in r²SCAN+rVV10, 3 runs (12 atoms): 143 to 197 s each on 8 vCPUs (AMD EPYC, Intel Xeon).", "a crystal's single points in VASP, in r²SCAN+rVV10, r²SCAN, PBEsol and the LDA, with Bader's charges by critic2, 2 runs (12 atoms): 179 to 240 s each on 16 vCPUs (AMD EPYC).", "a film's HSE06 single point in VASP, after one in r²SCAN+rVV10 (48 atoms): 4,817 s on 32 vCPUs (Intel Xeon).", "a crystal's HSE06 single point in VASP, after one in r²SCAN+rVV10 (12 atoms): 1,358 s on 32 vCPUs (AMD EPYC).", "a crystal's r²SCAN+rVV10 relaxation in VASP, with steps from PET-MAD, 2 runs (12 atoms): 330 to 446 s each on 8 vCPUs (Intel Xeon).", "a molecule's r²SCAN+rVV10 relaxation in VASP, and its single points in the other functionals (3 atoms): 457 s on 16 vCPUs (AMD EPYC)."]}